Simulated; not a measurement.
{"material": "amorphous Al₈₇Si₁₃ oxide", "family": "amorphous high-κ oxides", "design": {"base": "Al", "second": "Si", "second_percent": 13, "third": null, "third_percent": 0, "fourth": null, "fourth_percent": 0, "nitrogen": 0}, "nominal_atomic_percent": {"Al": 33.92, "O": 61.01, "Si": 5.07}, "method": "One cell of this glass, which learned potentials quenched from the melt and DFT then relaxed. One cell's values scatter about the glass's. Springs kept the hot anions from pairing. So fast a quench leaves more disorder than a real glass has, and the composition may really crystallise or unmix. VASP then calculated the cells in r²SCAN+rVV10 at one k-point, without spin. A cell counts as relaxed if no force is over 0.15 eV/Å. A learned potential proposes how the ions follow a strain or a field, and directions in which it slides are pinned. That can leave one cell's modulus a fifth too high. The moduli are Voigt's averages, an upper bound. Neighbours are counted within 1.32 times the cation's usual distance to its three nearest anions, and their means are over the cations. The mean bond length averages each kind of bond's median. The formation energy is from the elements' crystals and molecules, whose runs had their own cutoff and k-meshes, with no correction. The electrons' responses are plain r²SCAN's. The spectrum is of independent electrons on a finer mesh, with the empty bands raised by HSE06's shift. Tauc's line is fitted where α is 30,000 to 200,000 per cm, and no gap is given where it ends well below the cells' lowest transitions. The index is at 633 nm, from ε∞ in a finite field, with that spectrum's dispersion.", "check_against_measurements": {"summary": "Against measurements on dense films and bulk glasses of oxides and oxynitrides, this method's mean error, and its root-mean-square error in a change, were: density 1% low and 5% (45 cases); Young's modulus 18% low and 21% (29 cases); index 1% high and 3% (34 cases); dielectric constant κ 3% low and 37% (76 cases); Tauc gap 13% low and 23% (31 cases, and 1 with no value). Over amorphous materials of all sorts, they were 1% high and 2% for 50 bond lengths, and 1% high and 13% for 53 coordination numbers. No formation energy or thermal conductivity was compared.", "properties": {"density": {"bar": "met", "least_change_taken_as_resolved": "12%"}, "Young's modulus": {"bar": "missed, with an error in a change of 21% (23% among films), against a bar of 11% and 64% for predicting no change", "least_change_taken_as_resolved": "26%"}, "refractive index": {"bar": "missed, with an error in a change of 4.1% among films, against a bar of 3.5% and 19% for predicting no change", "least_change_taken_as_resolved": "7%"}, "dielectric constant κ": {"bar": "missed, with an error in a change of 37% (45% among films), against a bar of 15% and 90% for predicting no change", "least_change_taken_as_resolved": "57%"}, "Tauc gap": {"bar": "missed, with an error in a change of 23%, against a bar of 9% and 39% for predicting no change", "least_change_taken_as_resolved": "26%"}, "mean bond length": {"bar": "missed, with an error in a change of 2.7% among films, against a bar of 2% and 22% for predicting no change", "least_change_taken_as_resolved": "4%"}, "mean coordination number": {"bar": "missed, with an error in a change of 13% (15% among films), against a bar of 10% and 69% for predicting no change", "least_change_taken_as_resolved": "17%"}}}, "atoms_in_the_cell": {"Al": 34, "O": 61, "Si": 5}, "density_g_per_cm3": 3.09, "youngs_modulus_gpa": 139.206, "mean_coordination": 4.538, "mean_bond_length_angstrom": 1.795, "formation_energy_ev_per_atom": -3.167, "static_dielectric_constant": 8.036, "refractive_index": 1.66, "tauc_gap_ev": 5.595, "bulk_modulus_gpa": 123.644, "shear_modulus_gpa": 53.037, "electronic_dielectric_constant": 2.715, "hse06_gap_between_levels_at_gamma_ev": 5.295, "failures": [], "structure_from_the_learned_potential": {"cubic_cell_side_angstrom": 10.308, "positions_angstrom": {"Al": [[0.409, 8.503, 2.602], [7.923, 6.692, 6.183], [6.599, 2.583, 3.657], [3.18, 6.102, 8.225], [3.905, 4.527, 3.867], [3.327, 8.78, 6.564], [1.22, 8.572, 8.714], [7.915, 3.995, 7.677], [5.561, 7.16, 7.297], [9.12, 9.455, 7.528], [4.602, 1.966, 1.687], [3.472, 0.586, 8.847], [2.836, 1.009, 5.738], [1.937, 3.904, 6.261], [5.272, 9.497, 1.858], [5.06, 3.236, 5.948], [9.396, 2.916, 2.397], [1.964, 3.273, 9.099], [5.149, 0.092, 4.6], [5.978, 2.363, 8.919], [9.35, 1.532, 9.732], [9.064, 3.709, 5.274], [2.628, 9.43, 1.074], [2.187, 4.085, 1.832], [1.351, 6.503, 0.499], [8.703, 6.789, 9.126], [8.668, 6.869, 1.843], [7.334, 3.189, 0.533], [0.546, 5.413, 4.033], [10.305, 1.668, 7.233], [8.734, 0.751, 4.661], [10.018, 4.444, 9.873], [5.984, 7.231, 3.887], [4.126, 6.587, 1.839]], "O": [[1.079, 6.63, 5.216], [0.433, 4.289, 5.562], [1.435, 4.406, 0.097], [10.058, 0.4, 8.535], [2.082, 4.681, 3.517], [1.39, 10.254, 2.189], [1.649, 2.176, 6.703], [5.321, 5.645, 1.047], [6.804, 4.443, 9.59], [9.132, 8.645, 1.675], [5.594, 3.819, 4.358], [0.263, 2.741, 9.017], [9.866, 6.191, 0.309], [3.23, 2.194, 9.415], [7.879, 2.322, 4.805], [9.557, 0.327, 6.163], [3.98, 0.374, 1.252], [6.471, 0.036, 5.822], [4.514, 6.23, 3.523], [9.125, 3.515, 0.701], [3.552, 9.659, 5.061], [3.56, 4.169, 5.64], [1.416, 8.115, 1.179], [2.254, 1.546, 4.166], [4.501, 1.623, 5.676], [5.523, 8.938, 3.521], [7.443, 6.805, 0.122], [4.08, 8.264, 1.344], [1.974, 6.978, 9.161], [4.986, 6.229, 8.821], [1.398, 8.557, 6.87], [9.108, 5.1, 8.522], [3.792, 3.406, 2.267], [5.078, 8.855, 7.466], [9.052, 2.847, 6.915], [5.462, 1.279, 3.166], [6.102, 3.35, 7.395], [7.519, 2.902, 2.253], [7.99, 10.235, 3.345], [9.464, 4.262, 3.544], [9.2, 7.958, 6.161], [2.397, 4.537, 7.918], [7.524, 9.74, 8.106], [1.06, 2.629, 1.974], [6.766, 9.764, 1.051], [3.705, 7.023, 6.838], [2.941, 0.09, 7.29], [5.298, 0.814, 8.397], [7.329, 6.906, 7.853], [0.462, 9.018, 4.294], [5.684, 2.435, 0.372], [2.395, 9.661, 9.608], [2.662, 5.823, 1.417], [8.041, 4.963, 6.059], [7.395, 6.788, 3.016], [9.776, 8.182, 8.717], [6.282, 7.084, 5.624], [9.973, 1.553, 3.588], [7.773, 2.253, 9.23], [10.236, 6.697, 2.828], [9.035, 0.879, 1.017]], "Si": [[0.466, 8.032, 5.562], [6.131, 5.862, 10.034], [1.197, 1.34, 3.02], [6.16, 10.078, 7.385], [8.183, 9.992, 1.767]]}}, "structure_relaxed_by_dft": {"cubic_cell_side_angstrom": 10.301, "positions_angstrom": {"Al": [[0.405, 8.488, 2.593], [7.915, 6.688, 6.178], [6.594, 2.588, 3.659], [3.177, 6.097, 8.209], [3.904, 4.529, 3.869], [3.324, 8.776, 6.557], [1.215, 8.578, 8.717], [7.914, 3.982, 7.668], [5.552, 7.15, 7.284], [9.121, 9.445, 7.52], [4.596, 1.969, 1.683], [3.481, 0.586, 8.842], [2.843, 1.01, 5.735], [1.937, 3.905, 6.259], [5.257, 9.496, 1.854], [5.059, 3.244, 5.947], [9.392, 2.918, 2.396], [1.964, 3.267, 9.098], [5.152, 0.097, 4.598], [5.974, 2.369, 8.919], [9.346, 1.519, 9.724], [9.06, 3.706, 5.271], [2.618, 9.43, 1.072], [2.185, 4.087, 1.836], [1.35, 6.498, 0.483], [8.694, 6.781, 9.117], [8.666, 6.853, 1.839], [7.337, 3.182, 0.538], [0.547, 5.409, 4.04], [0.004, 1.662, 7.229], [8.722, 0.748, 4.661], [10.013, 4.44, 9.866], [5.982, 7.226, 3.881], [4.105, 6.593, 1.84]], "O": [[1.09, 6.624, 5.219], [0.429, 4.291, 5.568], [1.433, 4.408, 0.095], [10.065, 0.389, 8.531], [2.081, 4.67, 3.525], [1.387, 10.248, 2.186], [1.653, 2.175, 6.695], [5.291, 5.653, 1.035], [6.791, 4.43, 9.591], [9.119, 8.63, 1.673], [5.59, 3.827, 4.353], [0.265, 2.731, 9.016], [9.859, 6.185, 0.309], [3.244, 2.199, 9.41], [7.874, 2.325, 4.801], [9.55, 0.325, 6.159], [3.968, 0.38, 1.259], [6.474, 0.031, 5.817], [4.507, 6.23, 3.518], [9.12, 3.517, 0.705], [3.557, 9.656, 5.054], [3.559, 4.175, 5.643], [1.404, 8.114, 1.163], [2.254, 1.547, 4.168], [4.506, 1.631, 5.668], [5.516, 8.93, 3.513], [7.437, 6.793, 0.123], [4.064, 8.265, 1.341], [1.975, 6.98, 9.144], [4.979, 6.21, 8.8], [1.39, 8.564, 6.869], [9.093, 5.089, 8.522], [3.792, 3.41, 2.261], [5.077, 8.846, 7.468], [9.052, 2.839, 6.911], [5.457, 1.285, 3.165], [6.104, 3.35, 7.391], [7.516, 2.895, 2.256], [7.982, 10.227, 3.345], [9.462, 4.261, 3.544], [9.193, 7.952, 6.155], [2.389, 4.533, 7.917], [7.528, 9.732, 8.108], [1.059, 2.633, 1.973], [6.753, 9.749, 1.045], [3.7, 7.02, 6.823], [2.947, 0.093, 7.285], [5.3, 0.82, 8.391], [7.32, 6.9, 7.847], [0.465, 9.007, 4.281], [5.69, 2.425, 0.38], [2.394, 9.663, 9.602], [2.642, 5.828, 1.431], [8.035, 4.959, 6.058], [7.386, 6.765, 3.003], [9.77, 8.164, 8.707], [6.277, 7.08, 5.616], [9.962, 1.551, 3.586], [7.774, 2.252, 9.222], [10.23, 6.688, 2.832], [9.028, 0.875, 1.016]], "Si": [[0.471, 8.028, 5.559], [6.121, 5.854, 10.024], [1.196, 1.34, 3.02], [6.162, 10.069, 7.386], [8.172, 9.98, 1.765]]}}, "run_times": ["melt and quench on the learned potential PET-MAD-S 1.6, 6 runs (100 atoms): 3,841 to 6,827 s each on 4 vCPUs (AMD EPYC, Intel Xeon).", "r²SCAN+rVV10 relaxation in VASP, 6 runs (100 atoms): 199 to 306 s each on 16 vCPUs (AMD EPYC, Intel Xeon).", "r²SCAN response to a field in VASP, 4 runs (100 atoms): 423 to 1,139 s each on 16 vCPUs (AMD EPYC, Intel Xeon).", "r²SCAN+rVV10 force constants in VASP, 4 runs (100 atoms): 353 to 454 s each on 16 vCPUs (AMD EPYC, Intel Xeon).", "r²SCAN+rVV10 elastic constants in VASP, 6 runs (100 atoms): 523 to 879 s each on 16 vCPUs (AMD EPYC, Intel Xeon).", "HSE06 levels in VASP, 4 runs (100 atoms): 69 to 143 s each on 16 vCPUs (AMD EPYC, Intel Xeon).", "r²SCAN optical spectrum in VASP, 4 runs (100 atoms): 275 to 528 s each on 16 vCPUs (AMD EPYC, Intel Xeon)."]}